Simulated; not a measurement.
{"layers_of": "C6H6", "formula": "C6H6", "series": "Only the coverage changes.", "abbreviations": {"C6H6": "benzene, C6H6"}, "face": "tetragonal MoSi₂(112)", "about": "Part of a network of reactions for the thermal atomic layer deposition of MoSi2 on itself. The slab was cut from the crystal at rev-vdW-DF2's lattice (a = 3.215, c = 7.867 Å), and is 8.3 Å thick, with its lowest 57% of atoms held and Si outermost. In rev-vdW-DF2 it had the lowest surface energy of 19 endings of 9 low-index faces that aren't polar, each in its smallest cell, at chemical potentials midway between those of the film's equilibria with its two neighbouring solids. In rev-vdW-DF2's tests of this slab with Cl, CO and an adatom, a finer k-mesh than the energies' moved an energy of adsorption by up to 0.02 eV (1.8%), a wider cell (where the site was the same) by 0.03 eV (2.3%), and more held layers by 0.09 eV (7.4%), where the percentages are of those energies' mean size. Its outer atoms shift off their symmetric places, in patterns that lie within 0.02 eV a cell of one another. The film is taken to be this form of the crystal, though it may grow in another, or be amorphous.", "method": "Plane-wave PAW DFT in our DFT code. rev-vdW-DF2 made the structures and vibrations, from starts that learned potentials proposed, and r²SCAN+rVV10, optB88-vdW and RPBE are single points on those structures. optB88-vdW is close kin to rev-vdW-DF2, so their agreement shows little. RPBE has no dispersion, so it binds large fragments too weakly, to the slab and to each other. A star marks what is adsorbed. Energies are electronic, with no zero-point energy unless they say so. PET-MAD ran with D3 dispersion. The slab is Mo32Si80, with its lowest 64 atoms held, in a cell of 1.65 nm² by 25 Å, with a dipole correction. Its k-mesh is 2×2 shifted for structures and 2×2 shifted for energies, which are extrapolated from a Gaussian smearing of 0.2 eV. Each energy had a search for lower electronic states. rev-vdW-DF2's also tested for a magnet, and the other methods have spin only where it found one. Each layer is the lowest that was found with every copy whole and touching the slab, and with no atom of the slab over about 1.8 Å from its site. It has to repeat with the cell, so an order that doesn't fit is missed. Copies may not come within bonding distance, of about 1.25 single bonds, except by metal, Si or B atoms, or as bare P. Nothing here tests a layer against breaking up, or against a compound of the film. The cell holds only a few copies, and some counts can't pack evenly in it. So where the binding jumps, and by how much, depends on the cell as well as on the ligand. ", "known_errors": ["Against 9 binding energies of H, O and small molecules on Ru, Rh and Ir, derived from measurements, the mean absolute error was 0.33 eV (29% of the mean size) in rev-vdW-DF2, 0.49 (43%) in r²SCAN+rVV10, 0.33 (29%) in optB88-vdW and 0.29 (25%) in RPBE. In rev-vdW-DF2, all of them were too strong. RPBE's error is mostly that of NH₃ and two alkanes, which it binds too weakly or not at all. In rev-vdW-DF2, 7 differences between them of over 0.2 eV (0.61 on average) were 25% off, and 100% had the right sign. So rev-vdW-DF2 missed our pass mark (0.2 eV and 25%, with differences under 50% off and 85% right in sign). Trends between faces are barely tested. No measured case had a halogen, a precursor or a large ligand, or was on Mo or a compound.", "Against the 7 densest layers seen in vacuum on Ru and Rh, the mean absolute error was 0.10 of a layer (17% of the mean size) in rev-vdW-DF2, 0.14 (23%) in r²SCAN+rVV10, 0.10 (17%) in optB88-vdW and 0.08 (14%) in RPBE. Ours end where one more molecule binds by under 30 kT, partly at assumed temperatures, and Cl's and Br's were 56% and 31% too dense in rev-vdW-DF2, though slow sticking may limit the measured ones. Against 2 measured falls of binding with coverage on Ru, the mean absolute error was 0.18 eV (41% of the mean size) in rev-vdW-DF2, 0.15 (34%) in r²SCAN+rVV10, 0.18 (40%) in optB88-vdW and 0.07 (16%) in RPBE. So rev-vdW-DF2 met our pass mark (20% in the layers, and 0.2 eV and 50% in the falls). No measured case was of a large ligand, or on Mo or a compound.", "For 42 random fragments and faces, a search twice as long from another seed differed by 0.010 eV a copy on average over 216 counts (4% of their mean change with coverage), and 0.24 at worst, where no atom of the slab had moved by over 0.8 Å. Where one had, it was 0.037 eV a copy on average over 69 counts (11% of their mean change with coverage), and 0.23 at worst.", "In 54 random cases with no spin in the narrower cells, VASP's r²SCAN+rVV10 gave the changes in a copy's mean energy with coverage within 0.011 eV of this program's on average (2.4% of their mean size), and 0.05 eV at worst."], "search": "At each count the learned potential PET-MAD began 64 to 96 relaxations, of ordered and random arrangements and of changes to the lowest. Another learned potential also ranked the lowest, with short anneals. DFT relaxed up to 5 of each count, and a lower one may exist.", "reaction": "C6H6(g) → C6H6*", "how_to_read": "A further copy's energy is the mean for those added since the row before. Structures have z from the clean slab's highest atom, and leave out H. Distances between copies leave out H.", "clean_face_in_rev-vdW-DF2": {"sides_Å": [[12.86, 0.0], [-0.01, 12.86]], "repeats_of_its_smallest_cell": 8, "work_function_eV": 4.59, "highest_atoms_Å": "Si 1.64 1.62 -1.59; Si 8.07 1.62 -1.59; Si 4.85 4.84 -1.59; Si 1.64 8.05 -1.60; Si 11.28 4.84 -1.60; Si 8.06 8.05 -1.60; Si 4.85 11.27 -1.59; Si 11.28 11.26 -1.59; Mo 12.04 2.40 -1.16; Mo 5.62 2.40 -1.16; Mo 2.40 5.62 -1.16; Mo 12.04 8.83 -1.16; Mo 8.83 5.62 -1.16; Mo 5.61 8.83 -1.16; Mo 2.39 12.04 -1.16; Mo 8.82 12.04 -1.16; Si 0.05 -0.01 -0.47; Si 6.48 -0.01 -0.47; Si 3.26 3.20 -0.47; Si 0.05 6.42 -0.47; Si 9.69 3.20 -0.47; Si 6.47 6.42 -0.47; Si 3.26 9.63 -0.47; Si 9.69 9.63 -0.47; Si 0.89 3.84 0.00; Si 7.32 3.83 0.00; Si 4.10 7.05 0.00; Si 0.89 10.26 0.00; Si 10.53 7.04 0.00; Si 7.31 10.26 0.00; Si 4.11 0.62 0.00; Si 10.53 0.62 0.00"}, "layers": [{"copies": 1, "per_nm²": 0.6, "each_further_copy_eV": {"rev-vdW-DF2": -0.82, "r²SCAN+rVV10": -0.88, "optB88-vdW": -0.82, "RPBE": 0.29, "range": "1.17 eV, 167% of their mean size (0.06 eV without RPBE)", "signs": "differ, but only by RPBE's"}, "in_rev-vdW-DF2": {"copies_by_their_bonds": {"C to 1 Si (×2)": 1}, "bonds_to_the_slab_Å": {"C–Si": "2.01 to 2.02"}, "mean_bader_charge_e": -1.0, "work_function_eV": 4.35, "largest_move_of_a_slab_atom_Å": 0.47, "structure_Å": "C 6.62 10.97 2.10; C 5.18 10.66 2.34; C 4.22 11.61 2.34; C 4.53 13.05 2.10; C 5.96 13.36 2.32; C 6.92 12.41 2.32"}}, {"copies": 2, "per_nm²": 1.2, "each_further_copy_eV": {"rev-vdW-DF2": -0.73, "r²SCAN+rVV10": -0.75, "optB88-vdW": -0.75, "RPBE": 0.39, "range": "1.14 eV, 174% of their mean size (0.02 eV without RPBE)", "signs": "differ, but only by RPBE's"}, "mean_of_all_copies_eV": {"rev-vdW-DF2": -0.78, "r²SCAN+rVV10": -0.81, "optB88-vdW": -0.79, "RPBE": 0.34}, "in_rev-vdW-DF2": {"copies_by_their_bonds": {"C to 1 Si (×2)": 2}, "bonds_to_the_slab_Å": {"C–Si": "2.02"}, "to_the_nearest_other_copy_Å": "6.12", "mean_bader_charge_e": -1.01, "work_function_eV": 4.26, "largest_move_of_a_slab_atom_Å": 0.46, "structure_Å": "C 13.03 10.97 2.09; C 11.59 10.67 2.32; C 10.64 11.62 2.32; C 10.95 13.06 2.09; C 12.39 13.37 2.31; C 13.34 12.40 2.31; C 6.64 4.54 2.09; C 5.20 4.22 2.32; C 4.24 5.18 2.32; C 4.54 6.62 2.09; C 5.98 6.93 2.31; C 6.94 5.97 2.31"}}, {"copies": 3, "per_nm²": 1.8, "each_further_copy_eV": {"rev-vdW-DF2": -0.49, "r²SCAN+rVV10": -0.51, "optB88-vdW": -0.54, "RPBE": 0.94, "range": "1.48 eV, 239% of their mean size (0.05 eV without RPBE)", "signs": "differ, but only by RPBE's"}, "mean_of_all_copies_eV": {"rev-vdW-DF2": -0.68, "r²SCAN+rVV10": -0.71, "optB88-vdW": -0.7, "RPBE": 0.54}, "in_rev-vdW-DF2": {"copies_by_their_bonds": {"C to 1 Si (×2)": 3}, "bonds_to_the_slab_Å": {"C–Si": "2.03 to 2.04"}, "to_the_nearest_other_copy_Å": "3.81 to 3.82", "mean_bader_charge_e": -1.01, "work_function_eV": 4.27, "largest_move_of_a_slab_atom_Å": 0.46, "structure_Å": "C 6.65 10.99 2.11; C 5.22 10.69 2.35; C 4.26 11.65 2.36; C 4.56 13.08 2.11; C 6.00 13.39 2.32; C 6.96 12.43 2.31; C 13.11 10.98 2.09; C 11.69 10.64 2.33; C 10.71 11.57 2.33; C 10.98 13.02 2.10; C 12.40 13.36 2.31; C 13.38 12.42 2.30; C 6.60 4.55 2.10; C 5.15 4.27 2.33; C 4.22 5.25 2.33; C 4.55 6.68 2.09; C 6.00 6.95 2.30; C 6.94 5.97 2.32"}}, {"copies": 4, "per_nm²": 2.4, "each_further_copy_eV": {"rev-vdW-DF2": -0.4, "r²SCAN+rVV10": -0.39, "optB88-vdW": -0.46, "RPBE": 1.04, "range": "1.50 eV, 262% of their mean size (0.07 eV without RPBE)", "signs": "differ, but only by RPBE's"}, "mean_of_all_copies_eV": {"rev-vdW-DF2": -0.61, "r²SCAN+rVV10": -0.63, "optB88-vdW": -0.64, "RPBE": 0.67}, "in_rev-vdW-DF2": {"copies_by_their_bonds": {"C to 1 Si (×2)": 4}, "bonds_to_the_slab_Å": {"C–Si": "2.04"}, "to_the_nearest_other_copy_Å": "3.81", "mean_bader_charge_e": -1.02, "work_function_eV": 4.31, "largest_move_of_a_slab_atom_Å": 0.45, "structure_Å": "C 13.06 11.01 2.10; C 11.62 10.72 2.34; C 10.67 11.67 2.34; C 10.97 13.11 2.10; C 12.41 13.41 2.31; C 13.36 12.45 2.31; C 6.63 11.01 2.10; C 5.20 10.71 2.34; C 4.24 11.67 2.34; C 4.54 13.11 2.10; C 5.98 13.41 2.31; C 6.94 12.45 2.31; C 13.07 4.59 2.10; C 11.63 4.29 2.34; C 10.68 5.24 2.34; C 10.98 6.68 2.10; C 12.41 6.98 2.31; C 13.37 6.02 2.31; C 6.64 4.58 2.10; C 5.20 4.29 2.34; C 4.25 5.24 2.34; C 4.55 6.68 2.10; C 5.98 6.98 2.31; C 6.94 6.02 2.31"}}], "denser_layers": "With 5 copies PET-MAD's relaxations left no such layer: a copy rose out of contact with the slab (27 starts); two copies came within bonding distance (5 starts). DFT didn't try that count. So the last row is where the search ended, and a real layer may saturate before or after it.", "lower_structures": ["In rev-vdW-DF2, with 4 in the cell, a start in which a copy rose out of contact with the slab ended 0.12 eV a cell lower, so that layer is at best metastable."], "whether_the_methods_agree_on_further_copies": {"margin_eV": 0.05, "on_each_member's_sign": {"agree": 0, "disagree": 4}, "on_each_pair's_order": {"agree": 6, "disagree": 0}}, "run_times": ["a search for a fragment's layers with the learned potential PET-MAD (172 atoms): 1,796 s on 16 vCPUs (AMD EPYC).", "anneals by molecular dynamics, and relaxations with a learned potential, and not DFT, 4 runs (124 to 160 atoms): 40 to 80 s each on one shared H100.", "relaxations with a learned potential, and not DFT, 4 runs (124 to 160 atoms): 1 to 3 s each on one shared H100.", "rev-vdW-DF2 relaxation of a slab in our DFT code, 18 runs (112 to 160 atoms): 64 to 940 s each on 16 vCPUs (AMD EPYC).", "rev-vdW-DF2 single point on a slab in our DFT code, with a search for lower electronic states, 6 runs (112 to 160 atoms): 43 to 307 s each on 16 vCPUs (AMD EPYC).", "r²SCAN+rVV10 single point on a slab in our DFT code, with a search for lower electronic states, 5 runs (112 to 160 atoms): 109 to 149 s each on 16 vCPUs (AMD EPYC).", "optB88-vdW single point on a slab in our DFT code, with a search for lower electronic states, 5 runs (112 to 160 atoms): 40 to 63 s each on 16 vCPUs (AMD EPYC).", "RPBE single point on a slab in our DFT code, with a search for lower electronic states, 5 runs (112 to 160 atoms): 30 to 46 s each on 16 vCPUs (AMD EPYC)."]}